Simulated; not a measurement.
{"formula": "RhRuO4", "space_group": "Cmmm", "property": "altermagnetism and spin splitting", "method": {"name": "r²SCAN", "program": "dft", "known_error": "Its classing of a given order agreed with a second analysis for all 137 antiferromagnets in our tests, so it is as sure as the calculated order and structure."}, "notes": ["These values belong to the calculated collinear order, which may well not be the real one, and another order would have others.", "The remaining notes are on the crystal's structure and ground state.", "Without a U, r²SCAN can turn an insulating oxide or halide with moments into a metal.", "r²SCAN can give a metal moments that are too large, or that the real one lacks, and can choose the wrong order."], "caution": "The crystal's structure or ground state is in some doubt; see the notes after the results.", "structure": {"cell": {"a": 6.305, "b": 6.386, "c": 3.1}, "sites": [["Rh", "2a", 0, 0, 0], ["Ru", "2c", 0.5, 0, 0.5], ["O", "4h", 0.1979, 0, 0.5], ["O", "4i", 0, 0.3099, 0]], "relaxed_in": "r²SCAN", "starting_structure": "a calculated one from the Open Quantum Materials Database"}, "values": {"is_altermagnet": false, "largest_spin_moment_within_a_sphere_μB": 0.38}, "ground_state": {"method": "r²SCAN", "program": "dft", "energy_above_hull_meV_per_atom": 0, "magnetic_order": "antiferromagnetic"}, "notes_on_the_results": {"notes": ["In the calculated order, spins are opposed in all of the Ru–Ru pairs at 3.10 Å and in all at 4.49 Å. The real crystal's pattern can be another.", "It isn't an altermagnet, since a translation takes one spin's atoms to the other's, which makes the two spins' bands the same at every k-point. None of the orders that were searched is one.", "The remaining notes are on the crystal's structure and ground state.", "The ground state leaves out spin–orbit coupling, which is strong on Ru, and can change or remove the moments, and with them the order and any gap."]}}